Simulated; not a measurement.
{"formula": "CuNiSe4", "space_group": "P2_1/c", "property": "electric field gradients and quadrupole couplings", "method": {"name": "r²SCAN", "program": "our DFT code", "known_error": "In our tests on 74 crystals, none a known magnet or with a U, 83 quadrupole couplings lay typically 10% from the measured ones, but small ones can be far off, and in four salts with nearly degenerate d orbitals Fe's Mössbauer splittings were mostly 1.6 to 3 times too large."}, "notes": ["The gradients are for atoms at rest. Vzz is the tensor's principal value of largest size. A coupling is the size of eQVzz/h, for the isotope's tabulated quadrupole moment Q (Stone, IAEA, INDC(NDS)-0833, 2021). A site's number counts its element's sites in the structure's order.", "The gradient at Ni is less sure than the known error says. In our repeats of gradients over 0.3 × 10²¹ V/m² that passed our other checks, our DFT code's and VASP's sizes differed by over a quarter at 17 of 48 sites of Ni and 12 of 44 of Ir, against 4% of all others.", "The gradients are those of the magnetic state, whose order, uneven filling of the orbitals or slight distortion can give a site a gradient or an asymmetry that the structure's symmetry forbids. Where it makes a site's atoms differ, the largest is given. An NQR line leaves out the hyperfine field of that order, which would split it.", "The remaining notes are on the crystal's structure and ground state.", "Without a U, r²SCAN can turn an insulating sulfide or selenide with moments into a metal, as r²SCAN did GaV₄S₈ in our tests, though most such metals had no gap in HSE06 either.", "r²SCAN can give a metal moments that are too large, or that the real one lacks, and can choose the wrong order."], "caution": "Some of these results are doubtful; see the notes after them.", "values": {"sites": {"Cu": {"Vzz_1e21_V_per_m2": -0.68, "asymmetry": 0.95, "Vzz_axis": "at 55° to its shortest bond (to Se)", "isotope": "63Cu", "quadrupole_coupling_size_MHz": 3.64, "highest_NQR_line_MHz": 2.08}, "Ni": {"Vzz_1e21_V_per_m2": -0.86, "asymmetry": 0.5, "isotope": "61Ni", "quadrupole_coupling_size_MHz": 3.37, "highest_NQR_line_MHz": 1.75}, "Se1": {"Vzz_1e21_V_per_m2": 38.3, "asymmetry": 0.08}, "Se2": {"Vzz_1e21_V_per_m2": 38.9, "asymmetry": 0.14}}}, "structure": {"cell": {"a": 6.077, "b": 6.068, "c": 6.059, "beta": 90.49}, "sites": [["Cu", "2a", 0, 0, 0], ["Ni", "2d", 0.5, 0, 0.5], ["Se", "4e", 0.1163, 0.1088, 0.3901], ["Se", "4e", 0.3927, 0.6163, 0.384]], "relaxed_in": "r²SCAN", "starting_structure": "a guess, made by putting other elements into another crystal's structure, and relaxing or resizing it with learned potentials"}, "ground_state": {"method": "r²SCAN", "program": "our DFT code", "energy_above_hull_meV_per_atom": 0, "magnetic_order": "antiferromagnetic"}, "notes_on_the_results": {"notes": ["At Cu, a coarser mesh of k-points changes the gradient by 19%.", "By Löwdin's projections, Cu's d orbitals hold 9.69 electrons, and dxy + dx²−y² − (dxz + dyz)/2 − dz² is −0.01, with z along the axis of Vzz. These counts move charge from anions to cations, so they compare only between sites with like neighbours, and to about 0.03 electron. A positive imbalance makes Vzz more positive, but uneven p orbitals, which aren't counted, often outweigh it.", "At Ni, Se1 and Se2, a coarser mesh of k-points may change the gradient by up to a quarter, or by 0.04 × 10²¹ V/m² where it is small.", "Where the asymmetry is near 1, Vzz's sign and axis say little."]}, "run_times": {"this_property": ["Our DFT code, r²SCAN single point with electric field gradients, 2 runs (12 atoms, spin-polarised): 2.0 min (392 k-points) and 4.2 min (896 k-points) on 16 vCPUs (AMD EPYC).", "Our DFT code, r²SCAN single point (12 atoms, 392 k-points, spin-polarised): 2.3 min on 16 vCPUs (AMD EPYC).", "Together these used 2.3 vCPU-hours."]}}